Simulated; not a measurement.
{"subject": "Diffusion of one Rh adatom at an A step (with a square microfacet), with Ni in every second site of its edge, of Rh(111)", "series": ["Rh adatoms at an A step (with a square microfacet) of Rh(111), with a solute in its edge, in which the solute changes"], "substrate": "The cell has Ni₂Rh₇₈ and one adatom, in 10.69 × 11.02 Å at 90°, and is 24.1 Å high. It was cut from the fcc crystal (a = 3.780 Å in PBEsol), with close-packed rows along x, and its lowest 40 atoms are held. The slab is the vicinal (3 2 2) face, whose straight steps have no kinks and lie only four or five rows apart. The added element's arrangement is a chosen model, and wasn't compared with others, such as mixed, clustered or misfitted ones. The clean slab was relaxed in each semilocal method, also from one random shake, which found nothing lower by over 0.02 eV. No other reconstruction was tried, whatever the real face does.", "method": {"PBEsol": "Plane-wave PAW in the DFT code, with a cutoff of 420 eV (the middle of a smooth one), 3 × 3 k-points centred on Γ, Gaussian smearing of 0.15 eV extrapolated to zero, and a dipole correction. Spin is collinear, with a free moment. Each site and saddle is converged to 0.03 eV/Å on DFT's own forces, and each saddle's DFT curvature along its path is negative or nearly zero, unless a doubt says otherwise. Forces had an SCF tolerance of 1e-6 eV an atom, which is looser than the default. Each energy had the default, and the program's search for lower electronic states. In a magnetic slab that search keeps the order of the slab's moments.", "r²SCAN+rVV10": "Converged in the same way at its own lattice constant (+0.2%), with a cutoff of 510 eV. Its points began at PBEsol's, and it had no search of its own for other sites or paths.", "RPBE": "Converged in the same way at its own lattice constant (+1.9%), with a cutoff of 420 eV. Its points began at PBEsol's, and it had no search of its own for other sites or paths.", "search": "The learned potential PET-OMat-S v1.0.0 and then PET-MAD-S v1.6.0, corrected to this case's 53 PBEsol points, proposed the structures. From 26 unlike places it found 9 sites and traced 6 paths between sites, and 6 exchanges with one surface atom, of which DFT followed the lowest if it came within about 0.6 eV of the hops. Every energy here is DFT's, but which sites a saddle joins, and the stability of each point in other directions, rest on that corrected potential.", "left_out": "The energies have no zero-point or thermal part, and no spin–orbit coupling. The cell is neutral, and the surface has no defects but those named."}, "known_errors": ["Against 5 measured barriers along steps, r²SCAN+rVV10's median error is 35% (0.27 eV), and against 10 measured Ehrlich–Schwoebel barriers it is 0.15 eV (120% of their mean size), with 0.68 eV the worst. PBEsol's are 39% and 136%, and RPBE's 30% and 98%. Always guessing the median measured value would err by 18% and 0.05 eV (44%), so both miss our marks. It was noticed afterwards that one measured descent probably counts from a trap at the step's brink. Counted so, r²SCAN+rVV10's median error falls to 0.10 eV (85%), which still misses. Real steps have kinks, at which descent can be easier. On flat faces, mostly of metals, r²SCAN+rVV10's barriers have a median error of 26% against 87 measurements, which misses our mark of 20%.", "Against 26 measured adsorption energies of metal atoms, nearly all on metals, r²SCAN+rVV10's median error is 26% (0.53 eV; always guessing the measured median gives 15%), and it binds too strongly in 21. That misses our mark of 10%.", "A harder search from other starts, begun on another potential, was made for 7 random cases of this sort (1 slower one had not ended, and may do worse). It changed none of 27 barriers by over 0.03 eV, and 1 more had a value in only one of the searches. Rearranged structures are only met by chance, and it met one over 0.1 eV below the usual search's lowest in none of those cases.", "In 4 random cases at steps, one more layer with a finer k-mesh and more vacuum changed barriers by a mean of 0.02 eV (4% of their mean size) and at most 0.05 eV, and adsorption energies by a mean of 0.01 eV (1% or less of their mean size) and at most 0.01 eV. It changed one case's Ehrlich–Schwoebel barriers by more, from +0.09 to -0.06 eV by a hop, and from -0.07 to -0.16 by exchange. Wider terraces weren't tried. "], "meanings": "An adsorption energy is from the clean slab and the free atom, and is negative where the atom binds. The terrace's hop runs along the step, between the first and second rows behind the edge's own. A barrier for descending counts from the lowest site at the brink, or from the terrace's if the brink has none. An Ehrlich–Schwoebel barrier is the descent's saddle less that of the terrace's hop. In an exchange the adatom takes the place of an atom of the edge, and pushes it out to the step's foot. Exchange on the terrace and along the foot isn't covered, though on some (100) faces it is the terrace's easier move.", "doubts": ["Some of these results are doubtful; see the notes after them."], "energies_eV": {"barrier for hopping on the terrace": {"PBEsol": 0.183, "r²SCAN+rVV10": 0.16, "RPBE": 0.156}, "barrier for hopping along the step's foot": {"PBEsol": 0.894, "r²SCAN+rVV10": 0.806, "RPBE": 0.756}, "barrier for descending by a hop": {"PBEsol": 0.718, "r²SCAN+rVV10": 0.691, "RPBE": 0.616}, "Ehrlich–Schwoebel barrier, by a hop": {"PBEsol": 0.574, "r²SCAN+rVV10": 0.513, "RPBE": 0.466}, "barrier for descending by exchange": {"PBEsol": 0.238, "r²SCAN+rVV10": 0.18, "RPBE": 0.259}, "Ehrlich–Schwoebel barrier, by exchange": {"PBEsol": 0.093, "r²SCAN+rVV10": 0.003, "RPBE": 0.108}, "energy at the step's foot, from the terrace": {"PBEsol": -1.191, "r²SCAN+rVV10": -1.171, "RPBE": -0.954}, "adsorption energy at the step's foot": {"PBEsol": -6.179, "r²SCAN+rVV10": -5.402, "RPBE": -4.636}}, "agreement_between_methods": ["The barrier for hopping along the step's foot spans 0.138 eV among these 3 methods, or 17% of their mean size.", "The adsorption energy at the step's foot spans 1.543 eV among these 3 methods, or 29% of their mean size.", "Of descent by a hop and descent by exchange, descent by exchange is lower in PBEsol, r²SCAN+rVV10 and RPBE.", "They agree on the sign of each energy that more than one of them gives."], "rates_per_second": {"about": "At 25, 100, 250 and 400 °C, for crossing one copy of that saddle from the site that its barrier counts from, by transition-state theory with no tunnelling or recrossing. Every method takes PBEsol's prefactors, which treat the adatom alone, on a held slab, as a quantum harmonic oscillator. The prefactors haven't been checked against measurements, and an error of 0.1 eV in a barrier changes a rate 49-fold at 25 °C and 5.6-fold at 400 °C.", "hopping on the terrace": {"prefactor": "2.4e12, 2.4e12, 2.4e12, 2.4e12 (from vibrations of 2.9, 3.0 and 5.8 THz at the site, and 3.5 and 5.9 THz across the saddle)", "note": "The barrier is under 3 kT from 400 °C in r²SCAN+rVV10 and RPBE. The motion is then no longer by separate hops, and the rate is only a scale.", "PBEsol": "2.0e9, 8.2e9, 4.2e10, 1.0e11", "r²SCAN+rVV10": "4.8e9, 1.7e10, 7.0e10, 1.5e11", "RPBE": "5.6e9, 1.9e10, 7.7e10, 1.7e11", "fastest_over_slowest": "2.9, 2.3, 1.8, 1.6"}, "hopping along the step's foot": {"prefactor": "5.9e12, 5.9e12, 5.8e12, 5.8e12 (from vibrations of 3.3, 3.9 and 5.5 THz at the site, and 2.1 and 5.8 THz across the saddle)", "PBEsol": "4.6e-3, 4.9e0, 1.4e4, 1.2e6", "r²SCAN+rVV10": "1.4e-1, 7.6e1, 1.0e5, 5.4e6", "RPBE": "9.8e-1, 3.6e2, 3.0e5, 1.3e7", "fastest_over_slowest": "2.2e2, 73, 21, 11"}, "descending by a hop": {"prefactor": "1.9e12, 1.9e12, 1.9e12, 1.9e12 (from vibrations of 2.4, 3.2 and 5.9 THz at the site, and 4.4 and 5.5 THz across the saddle)", "PBEsol": "1.4e0, 3.8e2, 2.3e5, 7.9e6", "r²SCAN+rVV10": "3.9e0, 8.7e2, 4.1e5, 1.3e7", "RPBE": "7.3e1, 9.0e3, 2.2e6, 4.6e7", "fastest_over_slowest": "53, 24, 9.6, 5.8"}, "descending by exchange": {"prefactor": "2.4e12, 2.4e12, 2.4e12, 2.4e12 (assumed to be that for hopping on the terrace, so these rates may be tenfold off or more)", "PBEsol": "2.3e8, 1.5e9, 1.2e10, 4.0e10", "r²SCAN+rVV10": "2.2e9, 9.0e9, 4.5e10, 1.1e11", "RPBE": "1.0e8, 7.7e8, 7.8e9, 2.8e10", "fastest_over_slowest": "22, 12, 5.8, 3.9"}}, "sites_and_saddles_in_PBEsol": {"terrace site": {"nearest_neighbours_A": "1 Rh at 2.42, 2 Rh at 2.44", "distance_beyond_the_edge's_row_A": -3.02, "height_over_the_edge's_row_A": 1.9, "most_displaced_atom_of_the_slab": "Rh, by 0.12 Å", "adatom's_Bader_charge_e": 0.0, "adatom's_Hirshfeld_moment_muB": 0.0, "change_in_the_work_function_eV": -0.35, "atoms_around_the_adatom_A": "Rh 0.00 0.00 0.00; Rh 0.00 1.23 -2.09; Rh -1.41 -1.19 -1.59; Rh 1.41 -1.19 -1.59; Ni 0.00 -3.28 -1.35; Rh -2.68 1.13 -2.08; Rh 2.68 1.13 -2.08; Rh 0.00 -0.80 -3.90"}, "saddle on the terrace": {"energy_over_the_terrace_site_eV": 0.183, "nearest_neighbours_A": "2 Rh at 2.39, 1 Rh at 2.86", "distance_beyond_the_edge's_row_A": -3.37, "height_over_the_edge's_row_A": 1.95, "most_displaced_atom_of_the_slab": "Rh, by 0.15 Å", "adatom's_Bader_charge_e": 0.0, "adatom's_Hirshfeld_moment_muB": 0.0, "change_in_the_work_function_eV": -0.33, "adatom's_rough_share_of_the_motion_along_the_path": 0.96, "atoms_around_the_adatom_A": "Rh 0.00 0.00 0.00; Rh -0.71 -1.60 -1.63; Rh 0.76 0.87 -2.09; Rh -1.91 0.75 -2.00; Rh 2.01 -1.45 -1.59; Rh 0.73 -3.70 -1.24; Rh -3.32 -1.49 -1.63; Rh -0.62 3.07 -2.52; Rh 3.41 0.77 -2.07; Rh 0.72 -1.16 -3.89"}, "site at the brink": {"energy_over_the_terrace_site_eV": 0.038, "nearest_neighbours_A": "1 Ni at 2.34, 1 Rh at 2.41, 1 Rh at 2.46", "distance_beyond_the_edge's_row_A": -0.7, "height_over_the_edge's_row_A": 1.8, "most_displaced_atom_of_the_slab": "Ni, by 0.14 Å", "adatom's_Bader_charge_e": -0.07, "adatom's_Hirshfeld_moment_muB": 0.0, "change_in_the_work_function_eV": -0.32, "atoms_around_the_adatom_A": "Rh 0.00 0.00 0.00; Ni 1.15 -1.11 -1.72; Rh -0.25 1.26 -2.03; Rh -1.56 -1.06 -1.58; Rh 2.41 1.14 -1.99; Rh -2.93 1.15 -2.01; Rh -0.25 -0.82 -3.82"}, "saddle of the descent by a hop": {"energy_over_the_terrace_site_eV": 0.756, "nearest_neighbours_A": "1 Ni at 2.24, 1 Rh at 2.30", "distance_beyond_the_edge's_row_A": 0.78, "height_over_the_edge's_row_A": 1.43, "most_displaced_atom_of_the_slab": "Rh, by 0.22 Å", "adatom's_Bader_charge_e": -0.02, "adatom's_Hirshfeld_moment_muB": 0.64, "cell's_moment_muB": 1.29, "change_in_the_work_function_eV": -0.26, "adatom's_rough_share_of_the_motion_along_the_path": 0.94, "atoms_around_the_adatom_A": "Rh 0.00 0.00 0.00; Ni 1.43 0.55 -1.64; Rh -1.66 0.46 -1.52; Rh -0.10 2.62 -1.89; Rh 1.23 -1.53 -3.18; Rh -0.11 0.70 -3.70; Rh -1.45 -1.55 -3.20"}, "saddle of the descent by exchange": {"energy_over_the_terrace_site_eV": 0.276, "nearest_neighbours_A": "1 Ni at 2.26, 1 Rh at 2.42, 1 Rh at 2.57, 1 Rh at 2.70", "distance_beyond_the_edge's_row_A": -0.53, "height_over_the_edge's_row_A": 1.34, "most_displaced_atom_of_the_slab": "Ni, by 1.06 Å, with its neighbours 1 Rh at 2.26, 1 Rh at 2.32, 1 Rh at 2.36, 1 Rh at 2.48 Å", "adatom's_Bader_charge_e": -0.09, "adatom's_Hirshfeld_moment_muB": 0.38, "cell's_moment_muB": 1.33, "change_in_the_work_function_eV": -0.15, "adatom's_rough_share_of_the_motion_along_the_path": 0.38, "atoms_around_the_adatom_A": "Rh 0.00 0.00 0.00; Ni 1.11 -1.55 -1.22; Rh -0.91 1.53 -1.63; Rh -2.17 -0.74 -1.16; Rh 1.76 1.37 -1.53; Rh -0.87 -0.56 -3.36; Rh 3.34 -0.75 -1.16; Rh 1.80 -0.55 -3.38; Rh 0.39 -2.90 -2.95; Rh -3.56 1.43 -1.61"}, "site at the step's foot": {"energy_over_the_terrace_site_eV": -1.191, "nearest_neighbours_A": "1 Rh at 2.48, 1 Rh at 2.51, 1 Rh at 2.53, 1 Ni at 2.55, 1 Rh at 2.69", "distance_beyond_the_edge's_row_A": 2.18, "height_over_the_edge's_row_A": -0.01, "most_displaced_atom_of_the_slab": "Ni, by 0.07 Å", "adatom's_Bader_charge_e": -0.03, "adatom's_Hirshfeld_moment_muB": 0.0, "change_in_the_work_function_eV": -0.11, "atoms_around_the_adatom_A": "Rh 0.00 0.00 0.00; Rh 1.35 0.11 -2.08; Rh -1.39 0.09 -2.08; Rh -1.35 2.11 -0.40; Ni 1.31 2.14 -0.47; Rh -0.02 -2.13 -1.64; Rh -0.02 2.38 -2.61; Rh 2.66 -2.16 -1.69; Rh -2.70 -2.16 -1.69"}, "saddle along the step's foot": {"energy_over_the_terrace_site_eV": -0.297, "nearest_neighbours_A": "1 Rh at 2.36, 2 Rh at 2.63", "distance_beyond_the_edge's_row_A": 2.73, "height_over_the_edge's_row_A": -0.12, "most_displaced_atom_of_the_slab": "Rh, by 0.18 Å", "adatom's_Bader_charge_e": -0.02, "adatom's_Hirshfeld_moment_muB": 0.0, "change_in_the_work_function_eV": -0.13, "adatom's_rough_share_of_the_motion_along_the_path": 0.95, "atoms_around_the_adatom_A": "Rh 0.00 0.00 0.00; Rh 0.00 0.73 -2.24; Rh -1.33 -1.58 -1.64; Rh 1.33 -1.58 -1.64; Ni 0.00 2.61 -0.50; Rh 2.68 0.67 -2.07; Rh -2.68 0.67 -2.07; Rh 2.67 2.68 -0.41; Rh -2.67 2.68 -0.41; Rh 0.00 -3.89 -1.23; Rh -1.35 2.94 -2.61; Rh 1.35 2.94 -2.61; Rh 0.00 -1.26 -3.98"}}, "clean_surface": {"work_function_eV": {"PBEsol": 5.08, "r²SCAN+rVV10": 4.97, "RPBE": 4.77}, "largest_Hirshfeld_moment_of_an_atom_muB": {"PBEsol": 0.0, "r²SCAN+rVV10": 1.0, "RPBE": 0.21}}, "free_atom": {"moment_muB": {"PBEsol": 3.0, "r²SCAN+rVV10": 3.0, "RPBE": 3.0}}, "notes_on_the_results": {"doubts": ["The clean slab is magnetic in r²SCAN+rVV10 (up to 1.00 μB on an atom) and RPBE (up to 0.21 μB on an atom), but not in PBEsol. That magnetism may be an error of the functional, which its values then carry."]}, "run_times": ["r²SCAN+rVV10 relaxation of a bulk metal in the DFT code (1 atoms): 9 s on 8 vCPUs (AMD EPYC).", "r²SCAN+rVV10 relaxation of a clean slab (80 atoms): 947 s on 16 vCPUs (AMD EPYC).", "PBEsol relaxation of a bulk metal in the DFT code (1 atoms): 8 s on 8 vCPUs (AMD EPYC).", "PBEsol relaxation of a clean slab, 2 runs (80 atoms): 418 to 511 s each on 16 vCPUs (AMD EPYC, Intel Xeon).", "search for sites and paths on the learned potential PET-OMat-S v1.0.0 (81 atoms): 437 s on 8 vCPUs (AMD EPYC).", "PBEsol single points that steer the search in the DFT code, 10 runs (81 atoms): 184 to 917 s each on 16 vCPUs (AMD EPYC, Intel Xeon).", "search for sites and paths on the learned potential PET-MAD-S v1.6.0, corrected to the DFT points so far, 4 runs (81 atoms): 276 to 773 s each on 8 vCPUs (AMD EPYC).", "PBEsol points that settle a minimum, and its search for lower states, in the DFT code, 6 runs (81 atoms): 450 to 1,676 s each on 16 vCPUs (AMD EPYC, Intel Xeon).", "PBEsol points that settle a saddle, and its search for lower states, in the DFT code, 7 runs (81 atoms): 501 to 2,572 s each on 16 vCPUs (AMD EPYC, Intel Xeon).", "PBEsol single point of a clean slab, with the search for lower states, in the DFT code (80 atoms): 439 s on 16 vCPUs (Intel Xeon).", "PBEsol states of a free atom in the DFT code (1 atoms): 15 s on 8 vCPUs (AMD EPYC).", "PBEsol single points for the adatom's vibrations in the DFT code, 6 runs (81 atoms): 165 to 506 s each on 16 vCPUs (AMD EPYC, Intel Xeon).", "r²SCAN+rVV10 single point of a clean slab, with the search for lower states, in the DFT code (80 atoms): 772 s on 16 vCPUs (AMD EPYC).", "r²SCAN+rVV10 states of a free atom in the DFT code (1 atoms): 51 s on 8 vCPUs (AMD EPYC).", "r²SCAN+rVV10 points that settle a minimum, and its search for lower states, in the DFT code, 3 runs (81 atoms): 1,174 to 2,056 s each on 16 vCPUs (AMD EPYC, Intel Xeon).", "r²SCAN+rVV10 points that settle a saddle, and its search for lower states, in the DFT code, 5 runs (81 atoms): 1,597 to 4,031 s each on 16 vCPUs (Intel Xeon).", "RPBE relaxation of a bulk metal in the DFT code (1 atoms): 8 s on 8 vCPUs (AMD EPYC).", "RPBE relaxation of a clean slab, 2 runs (80 atoms): 327 to 687 s each on 16 vCPUs (AMD EPYC, Intel Xeon).", "RPBE single point of a clean slab, with the search for lower states, in the DFT code (80 atoms): 795 s on 16 vCPUs (AMD EPYC).", "RPBE states of a free atom in the DFT code (1 atoms): 13 s on 8 vCPUs (AMD EPYC).", "RPBE points that settle a minimum, and its search for lower states, in the DFT code, 3 runs (81 atoms): 1,410 to 2,041 s each on 16 vCPUs (AMD EPYC, Intel Xeon).", "RPBE points that settle a saddle, and its search for lower states, in the DFT code, 5 runs (81 atoms): 954 to 1,776 s each on 16 vCPUs (AMD EPYC, Intel Xeon)."]}